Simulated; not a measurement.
{"formula": "CsInSnI4", "space_group": "I4mm", "property": "effective masses", "method": {"name": "r²SCAN+rVV10 without spin–orbit coupling or phonons, as the bare bands' conductivity masses, averaged over each edge's carriers at 300 K", "program": "The DFT code and BoltzTraP2 26.3.1", "known_error": "In our tests against HSE06 with spin–orbit coupling, r²SCAN's mean masses were 8% off for the electrons of 12 semiconductors and 13% off for the holes of nine, which were mostly too light."}, "notes": ["A carrier's mass is the harmonic mean over directions.", "The distance to the next band is the least at one k-point, among the states within 0.1 eV of the edge.", "Spin–orbit coupling on its heavy atoms can change the masses markedly.", "Coordinates of k are in the reciprocal axes of the conventional cell.", "The remaining notes are on the crystal's structure and ground state.", "With spin–orbit coupling a gap in r²SCAN+rVV10 is usually too narrow, so it needn't be nearer the real one than the gap without."], "caution": "The crystal's structure or ground state is in some doubt; see the notes after the results.", "structure": {"cell": {"a": 6.094, "c": 18.136}, "sites": [["Cs", "2a", 0, 0, 0], ["In", "2a", 0, 0, 0.2756], ["Sn", "2a", 0, 0, 0.6358], ["I", "2a", 0, 0, 0.4481], ["I", "2a", 0, 0, 0.7993], ["I", "4b", 0, 0.5, 0.1368]], "relaxed_in": "r²SCAN+rVV10", "starting_structure": "a calculated one from the Alexandria database"}, "values": {"electron_mass_mₑ": 0.21, "electron_masses_by_direction_mₑ": {"in the ab plane": 0.14, "along c": 7.4}, "electron_density_of_states_mass_mₑ": 0.74, "effective_density_of_conduction_states_at_300_K_per_cm3": 1.6e+19, "conduction_bottom_at": "zone-boundary point k = (0.5, 0.5, 0)", "distance_to_the_next_conduction_band_eV": 0.0, "hole_mass_mₑ": 0.13, "hole_masses_by_direction_mₑ": {"in the ab plane": 0.085, "along c": 41}, "hole_density_of_states_mass_mₑ": 0.46, "effective_density_of_valence_states_at_300_K_per_cm3": 7.8e+18, "valence_top_at": "zone-boundary point k = (0.5, 0.5, 0.5)", "distance_to_the_next_valence_band_eV": 1.6}, "ground_state": {"method": "r²SCAN+rVV10", "program": "dft", "energy_above_hull_meV_per_atom": 99, "magnetic_order": "none"}, "notes_on_the_results": {"notes": ["The remaining notes are on the crystal's structure and ground state.", "At its size, the gap in r²SCAN+rVV10 is typically 20 to 40% too narrow, by our tests, and can be under half the real one."]}, "run_times": {"this_property": ["r²SCAN+rVV10 single point with band energies (7 atoms, 32 k-points, bands at 20 k-points): 26 s on 4 vCPUs (Intel Xeon).", "r²SCAN+rVV10 single point with band energies, 5 runs (7 atoms, 32 k-points): from 20 s (bands at 83 k-points) to 32 s (bands at 320 k-points) on 16 vCPUs (Intel Xeon), summing to 2.1 min.", "BoltzTraP2, band interpolation and Boltzmann transport (7 atoms, 3 bands, 521 irreducible k-points): 8 s on 4 vCPUs (AMD EPYC).", "Together these used 37 vCPU-minutes."]}}